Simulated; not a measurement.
{"formula": "BaAl2O4", "space_group": "P6_3", "property": "point defect", "of": {"defect": "O vacancy", "site": ["O", "6c", 0.1818, 0.6846, 0.7439]}, "method": {"name": "HSE06 supercell at one k-point, with the atoms held where r²SCAN left them after a search in PBEsol, and corrected for its size", "program": "VASP 6.6.1, with our DFT code for the band gap and the permittivities, and pydefect 0.10.1 for the correction", "known_error": "Seven anion vacancies' levels were 0.5 eV from measured ones on average."}, "notes": ["Only the nearest neighbours are listed, so longer bonds may be left out.", "The remaining notes are on the crystal's structure and ground state.", "The gap in r²SCAN is typically 20 to 30% too narrow, by our tests."], "caution": "Some of these results are doubtful; see the notes after them.", "values": {"host_band_gap_eV": 5.8, "stable_charges": [2, 0], "further_charges_may_be_stable": true, "transition_levels": [{"charges": "+2/0", "above_valence_band_eV": 3.13, "below_conduction_band_eV": 2.68}]}, "structure": {"cell": {"a": 10.458, "c": 8.789}, "sites": [["Ba", "2a", 0, 0, 0], ["Ba", "6c", 0.0077, 0.5009, 0.0121], ["Al", "2b", "1/3", "2/3", 0.2018], ["Al", "2b", "1/3", "2/3", 0.8009], ["Al", "6c", 0.1539, 0.3281, 0.7048], ["Al", "6c", 0.1552, 0.3311, 0.3181], ["O", "2b", "1/3", "2/3", 1.0013], ["O", "6c", -0.0031, 0.8197, 0.7342], ["O", "6c", -0.0004, 0.3136, 0.8006], ["O", "6c", 0.1112, 0.3212, 0.5114], ["O", "6c", 0.1818, 0.6846, 0.7439], ["O", "6c", 0.1792, 0.5009, 0.2565]], "relaxed_in": "r²SCAN", "starting_structure": "a measured one from the Crystallography Open Database"}, "ground_state": {"method": "r²SCAN", "program": "our DFT code", "energy_above_hull_meV_per_atom": 0, "magnetic_order": "none"}, "notes_on_the_results": {"notes": ["Charges from +2 to 0 were calculated, in a supercell of 112 atoms whose images lie 10.5 Å apart. There, at one mean-value k-point, away from Γ, VASP relaxed ten defect structures with PBEsol, and then, with r²SCAN, the best at each charge that the defect held. A relaxation stops, often at its first step in the second functional, once it is predicted to gain under 4 meV more in the first or 8 meV in the second, and that gain is counted. One that runs out of steps may have up to 50 meV left. The size correction (after Kumagai and Oba) uses a static permittivity of 10.6 to 10.8 by axis. Of two sites it is on the one that is lowest at a charge of +2, by 0.32 eV in PBEsol. Its other charges were started only there, and on another site its levels may differ. Of the six sites that O has, only three were calculated.", "VASP then ran HSE06 on three of the defect's structures and on the perfect cell, with the atoms held. Those are the states that were stable in r²SCAN or might become so, and the hybrid hasn't tested any other charge. The valence-band top is the perfect cell's highest level, moved by r²SCAN's step from its k-point to the true top, and the gap of 5.8 eV is HSE06's by our DFT code.", "As the Fermi level rises through the gap, the defect's charge goes from +2 to 0. (+2/0) lies 3.13 eV above the valence-band top and 2.68 eV below the conduction-band bottom. It takes more than one electron at once (negative U), and there the charge +1 lies 0.14 eV higher. No negative state was found to be stable in the gap.", "Counting from the valence-band top, the study from r²SCAN's energies, in the same gap, has (+2/0) at 3.07 eV.", "At a charge of +2, one Al atom nearby moves 1.1 Å away from the site, and then has 4 O at 1.70 to 1.99 Å, while one other Al atom moves 0.6 Å away from the site. At a charge of 0, its 2 nearest Al (at first 1.76 Å away) move about 0.15 Å inwards.", "It didn't settle on every site, so a lower one may have been missed. No run was made at a negative charge, since the search stops where PBEsol shows no level of the defect's own for more electrons, so such a state isn't ruled out.", "HSE06 often makes so wide a gap too narrow, by a few tenths of an eV or, in the widest, by over 2 eV, so levels may lie further from one edge or both than is given, and one just inside the true gap may be missed."]}, "run_times": {"this_property": ["Our DFT code, r²SCAN single point (56 atoms, 3×3×3 k-mesh): 14 s on 16 vCPUs (AMD EPYC).", "Our DFT code, HSE06 single point with band energies (56 atoms, 12 k-points, bands at 1 k-point): 3.6 min on 32 vCPUs (AMD EPYC).", "Our DFT code, r²SCAN single point with band energies (56 atoms, 36 k-points, bands at 4 k-points): 24 s on 16 vCPUs (AMD EPYC).", "Our DFT code, r²SCAN DFPT Γ-point phonons, permittivity and Born charges with their ground state (56 atoms, 3×3×3 k-mesh, further k-points of its own for the field's response): 6.1 min on 16 vCPUs (AMD EPYC).", "pydefect, finite-size charge corrections, 10 runs: 2 to 3 s each on 4 vCPUs (AMD EPYC), summing to 26 s.", "Its runs, timed or not, include those on the perfect crystal, and the semilocal search for the defect's structures."]}}